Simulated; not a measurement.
{"series": "Core levels after adsorption of the compounds MCl3 on bare Mo(110)", "what_changes": "the central atom M", "about": "These values are gathered from the members' own records, and the series may have further members that aren't given here. A pair of members is compared in the methods that have both. The methods disagree on it if two put it in opposite orders, each by more than any stated margin, and it's otherwise too close to tell if one is within that margin. Signs are counted likewise. A percentage is null where the mean size is within the margin. Agreement between methods doesn't show that they're right.", "quantities": [{"quantity": "shift of the named atom's line from the free molecule's, in eV", "methods_and_checks": ["Plane-wave PAW DFT in VASP 6.6.1, as the difference of total energies with and without a core hole, corrected on a surface for the hole's periodic images. Each functional takes the same structure, which r²SCAN+rVV10 in our DFT code relaxed, mostly from a learned potential's proposal. Each element's binding energies are tied to one measured line, so the functionals' agreement on their size shows little, and it's their changes between members that test them. The runs have a frozen core, and on our test molecules r²SCAN's 2p shifts of Al, Si, P and S were on average 6 to 7% larger than all-electron PySCF's, by up to 0.6 eV, and some metals' were off by as large a share or more. A small shift whose initial- and final-state parts nearly cancel can be off by a larger one. A member with unlike atoms of an element gives the sort that its note names. Unless the quantity names an element, that atom can be of another element from one member to the next, as the one that binds comes first. Outside metals each face has its own zero, its vacuum level, so a change of binding energy between faces includes that of their potentials, and spectra wouldn't show it as it stands. Members can differ in their site and coverage, and their own records have the known errors."], "members": [{"member": "BCl3", "note": "1s of B in BCl3, bonded to 3 Cl, and to 3 Mo of the surface; counted from free BCl3's B bonded to 3 Cl; its sort is unchecked against measurements", "r²SCAN": -3.65, "RPBE": -3.56, "PBEsol": -3.32}, {"member": "AlCl3", "note": "2p3/2 of Al in AlCl3, bonded to 3 Cl, and to 2 Mo of the surface; counted from free AlCl3's Al bonded to 3 Cl; its sort is unchecked against measurements", "r²SCAN": -4.28, "RPBE": -4.28, "PBEsol": -4.06}], "agreement": {"margin": 0.1, "all methods": {"on_each_member's_sign": {"agree": 2, "disagree": 0}, "on_each_pair's_order": {"agree": 1, "disagree": 0}}, "RPBE against r²SCAN": {"on_each_member's_sign": {"agree": 2, "disagree": 0}, "on_each_pair's_order": {"agree": 1, "disagree": 0}, "mean_difference": 0.045, "mean_absolute_difference_as_percent_of_the_mean_size": 1.1, "mean_absolute_difference_in_changes_between_members_as_percent_of_their_mean_size": 14.3}, "PBEsol against r²SCAN": {"on_each_member's_sign": {"agree": 2, "disagree": 0}, "on_each_pair's_order": {"agree": 1, "disagree": 0}, "mean_difference": 0.275, "mean_absolute_difference_as_percent_of_the_mean_size": 6.9, "mean_absolute_difference_in_changes_between_members_as_percent_of_their_mean_size": 17.5}}}, {"quantity": "Cl 2p3/2 binding energy from the Fermi level, in eV", "methods_and_checks": ["Plane-wave PAW DFT in VASP 6.6.1, as the difference of total energies with and without a core hole, corrected on a surface for the hole's periodic images. Each functional takes the same structure, which r²SCAN+rVV10 in our DFT code relaxed, mostly from a learned potential's proposal. Each element's binding energies are tied to one measured line, so the functionals' agreement on their size shows little, and it's their changes between members that test them. The runs have a frozen core, and on our test molecules r²SCAN's 2p shifts of Al, Si, P and S were on average 6 to 7% larger than all-electron PySCF's, by up to 0.6 eV, and some metals' were off by as large a share or more. A small shift whose initial- and final-state parts nearly cancel can be off by a larger one. A member with unlike atoms of an element gives the sort that its note names. Unless the quantity names an element, that atom can be of another element from one member to the next, as the one that binds comes first. Outside metals each face has its own zero, its vacuum level, so a change of binding energy between faces includes that of their potentials, and spectra wouldn't show it as it stands. Members can differ in their site and coverage, and their own records have the known errors."], "members": [{"member": "BCl3", "note": "2p3/2 of Cl in BCl3, bonded to B, and to Mo of the surface; its sort is unchecked against measurements", "r²SCAN": 199.74, "RPBE": 199.74, "PBEsol": 199.74}, {"member": "AlCl3", "note": "2p3/2 of Cl in AlCl3, bonded to Al, and to 2 Mo of the surface; its sort is unchecked against measurements", "r²SCAN": 199.32, "RPBE": 199.32, "PBEsol": 199.35}], "agreement": {"margin": 0.1, "all methods": {"on_each_member's_sign": {"agree": 2, "disagree": 0}, "on_each_pair's_order": {"agree": 1, "disagree": 0}}, "RPBE against r²SCAN": {"on_each_member's_sign": {"agree": 2, "disagree": 0}, "on_each_pair's_order": {"agree": 1, "disagree": 0}, "mean_difference": 0.0, "mean_absolute_difference_as_percent_of_the_mean_size": 0.0, "mean_absolute_difference_in_changes_between_members_as_percent_of_their_mean_size": 0.0}, "PBEsol against r²SCAN": {"on_each_member's_sign": {"agree": 2, "disagree": 0}, "on_each_pair's_order": {"agree": 1, "disagree": 0}, "mean_difference": 0.015, "mean_absolute_difference_as_percent_of_the_mean_size": 0.0, "mean_absolute_difference_in_changes_between_members_as_percent_of_their_mean_size": 7.1}}}, {"quantity": "shift from the substrate's own line, of a surface atom that the species has changed, in eV", "methods_and_checks": ["Plane-wave PAW DFT in VASP 6.6.1, as the difference of total energies with and without a core hole, corrected on a surface for the hole's periodic images. Each functional takes the same structure, which r²SCAN+rVV10 in our DFT code relaxed, mostly from a learned potential's proposal. Each element's binding energies are tied to one measured line, so the functionals' agreement on their size shows little, and it's their changes between members that test them. The runs have a frozen core, and on our test molecules r²SCAN's 2p shifts of Al, Si, P and S were on average 6 to 7% larger than all-electron PySCF's, by up to 0.6 eV, and some metals' were off by as large a share or more. A small shift whose initial- and final-state parts nearly cancel can be off by a larger one. A member with unlike atoms of an element gives the sort that its note names. Unless the quantity names an element, that atom can be of another element from one member to the next, as the one that binds comes first. Outside metals each face has its own zero, its vacuum level, so a change of binding energy between faces includes that of their potentials, and spectra wouldn't show it as it stands. Members can differ in their site and coverage, and their own records have the known errors."], "members": [{"member": "BCl3", "note": "3d5/2 of surface Mo bonded to 10 Mo, and to Cl and B of the species; its sort is unchecked against measurements", "r²SCAN": -0.03, "RPBE": -0.05, "PBEsol": -0.04}, {"member": "AlCl3", "note": "3d5/2 of surface Mo bonded to 10 Mo, and to Cl and Al of the species; its sort is unchecked against measurements", "r²SCAN": 0.0, "RPBE": -0.03, "PBEsol": -0.02}], "agreement": {"margin": 0.1, "all methods": {"on_each_member's_sign": {"agree": 0, "disagree": 0, "too_close_to_tell": 2}, "on_each_pair's_order": {"agree": 0, "disagree": 0, "too_close_to_tell": 1}}, "RPBE against r²SCAN": {"on_each_member's_sign": {"agree": 0, "disagree": 0, "too_close_to_tell": 2}, "on_each_pair's_order": {"agree": 0, "disagree": 0, "too_close_to_tell": 1}, "mean_difference": -0.025, "mean_absolute_difference_as_percent_of_the_mean_size": null, "mean_absolute_difference_in_changes_between_members_as_percent_of_their_mean_size": null}, "PBEsol against r²SCAN": {"on_each_member's_sign": {"agree": 0, "disagree": 0, "too_close_to_tell": 2}, "on_each_pair's_order": {"agree": 0, "disagree": 0, "too_close_to_tell": 1}, "mean_difference": -0.015, "mean_absolute_difference_as_percent_of_the_mean_size": null, "mean_absolute_difference_in_changes_between_members_as_percent_of_their_mean_size": null}}}]}